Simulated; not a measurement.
{"formula": "ScAg3", "space_group": "Pmmn", "property": "phonon-limited electrical resistivity", "method": {"name": "Harmonic phonons and their coupling to the electrons by linear response in r²SCAN, without spin–orbit coupling, and then the Boltzmann equation, whose result our own script scales to the converged plasma energy", "program": "dft", "known_error": "In our tests it gave 0.35 to 1.6 times the measured resistivities of 37 compounds, and typically 0.85 times."}, "notes": ["The mesh of phonons stands for a supercell 11 Å wide. The electrons' smearing of 0.4 eV, with which the phonons were calculated, can hide a weak charge-density wave. For the sums over the Fermi surface, the phonons and their coupling were interpolated onto a much denser mesh.", "The resistivity that is given without an axis is the inverse of the conductivity's mean over directions, the mean free path is a mean too, and the plasma energy a root mean square.", "In our tests on 20 superconductors, λ in r²SCAN was typically 1.5 times the value inferred from experiment."], "caution": "Some of these results are doubtful; see the notes after them.", "structure": {"origin_choice": 2, "cell": {"a": 4.853, "b": 5.895, "c": 5.057}, "sites": [["Sc", "2a", 0.25, 0.25, 0.1532], ["Ag", "2b", 0.25, 0.75, 0.1677], ["Ag", "4e", 0.25, 0.5028, 0.6611]], "relaxed_in": "r²SCAN", "starting_structure": "a calculated one from the Open Quantum Materials Database"}, "values": {"resistivity_300K_microohm_cm": 12, "resistivity_by_axis_300K_microohm_cm": {"a": 12, "b": 9.8, "c": 18}, "resistivity_rise_300K_percent_per_K": 0.35, "resistivity_77K_microohm_cm": 2.2, "resistivity_of_8nm_wire_along_best_of_three_axes_300K_microohm_cm": 23, "current_weighted_mean_free_path_300K_nm": 12, "drude_lifetime_300K_fs": 19, "electronic_thermal_conductivity_by_wiedemann_franz_300K_W_per_m_K": 59, "plasma_energy_eV": 4.6, "plasma_energy_by_axis_eV": {"a": 4.7, "b": 5.1, "c": 3.7}, "root_mean_square_fermi_speed_1e6_m_per_s": 0.57, "states_of_both_spins_at_fermi_level_per_eV_per_atom": 0.44, "electron_phonon_coupling_lambda": 0.21, "transport_electron_phonon_coupling": 0.22, "phonon_energy_below_which_half_of_the_transport_coupling_lies_meV": 12, "phonon_energy_below_which_half_of_the_resistivity_at_77K_lies_meV": 11}, "ground_state": {"method": "r²SCAN", "program": "dft", "energy_above_hull_meV_per_atom": 18, "magnetic_order": "none"}, "notes_on_the_results": {"notes": ["In μΩ cm, the resistivity is 1207 times the transport coupling, λ_tr, over the square of the plasma energy in eV, times 0.97 for how fully 300 K excites the phonons, and times 1.00 for the rest: the current favours the states that scatter least, and the bands change within kT of the Fermi level. The rise with temperature and the value at 77 K are by Ziman's formula, which at 77 K lay 10 to 80% above the full Boltzmann equation in our tests.", "The wire is a square one along b, the best of three directions at right angles, whose walls scatter every electron diffusely. Wires in other directions may differ: in our two tests on cubic metals, they gave up to 7% more in NiAl, and about twice as much in ReO₃.", "The mean free path isn't scaled to the converged plasma energy, and its convergence with the mesh for the Fermi surface wasn't checked. With an eighth of the points on the mesh for the Fermi surface, the resistivity comes out 2% lower, and changes by up to 3% along single directions, and the wire's differs by 1%. The full mesh's density of states is within 3% of the converged one. The phonons' own mesh wasn't refined. At q = (0, 0.5, 0), q = (0, 0.5, 0.5), q = (0.5, 0.5, 0) and q = (0.5, 0.5, 0.5) in the reciprocal axes of the cell that is given, where a distortion would double the primitive cell, the phonons are merely interpolated, so an instability there could be missed.", "The remaining notes are on the crystal's structure and ground state.", "Learned potentials relaxed some other structures of this formula and put them higher, and DFT didn't calculate them, so one may still be lower."]}, "run_times": {"this_property": ["r²SCAN single point, 2 runs (8 atoms): 10 s (72 k-points) and 33 s (588 k-points) on 4 vCPUs (Intel Xeon).", "r²SCAN relaxation (8 atoms, 256 k-points, 2 steps): 10 s on 16 vCPUs (Intel Xeon).", "r²SCAN DFPT electron–phonon coupling with its ground state, Boltzmann resistivity and Eliashberg equations (8 atoms, 216 k-points, 8-point q-mesh, 4,096-point fine k- and q-mesh): 50 min on 60 vCPUs (Intel Xeon).", "Together these used 50 vCPU-hours."]}}